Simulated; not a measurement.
{"formula": "HfWFe4", "space_group": "F-43m", "property": "magnetocrystalline anisotropy and orbital moments", "method": {"name": "r²SCAN with spin–orbit coupling, by second variation with a local stand-in for r²SCAN's exchange–correlation kernel in the spins' response", "program": "dft", "known_error": "We haven't tested its orbital moments against measurements."}, "notes": ["Orbital moments are means over a site's atoms, within atomic spheres, in second variation, and positive where parallel to the atom's spin.", "The finest k-mesh has 512 points, with 57 empty bands and a smearing of 0.1 eV.", "The remaining notes are on the crystal's structure and ground state.", "r²SCAN puts the magnetic metals Cr, Fe and Co too low in energy beside many of their compounds, so one that has been made can seem unstable, most of all where that element is among its competing phases.", "r²SCAN can give a metal moments that are too large, or that the real one lacks, and can choose the wrong order."], "values": {"anisotropy_constant_MJ_per_m3": null, "spin_magnetisation_T": 1.31, "orbital_moments_μB": {"spins along a": {"Hf": -0.021, "W": -0.117, "Fe": 0.056}}}, "structure": {"cell": {"a": 6.894}, "sites": [["Hf", "4a", 0, 0, 0], ["W", "4c", 0.25, 0.25, 0.25], ["Fe", "16e", 0.6244, 0.6244, 0.6244]], "relaxed_in": "r²SCAN", "starting_structure": "a calculated one from the Alexandria database"}, "ground_state": {"method": "r²SCAN", "program": "dft", "energy_above_hull_meV_per_atom": 138, "magnetic_order": "ferromagnetic"}, "notes_on_the_results": {"notes": ["Spin–orbit coupling is added to the collinear state by second variation. In r²SCAN the spin moments within atomic spheres are Hf −0.23, W 0.08, Fe 2.51 μB.", "The crystal and its order are cubic, so to second order in the coupling no direction is favoured. The fourth-order constant that is left isn't calculated. In a metal it is usually some hundredths of a MJ/m³, but can be much more where an atom has a large orbital moment."]}, "run_times": {"this_property": ["r²SCAN single point with force-theorem magnetic anisotropy (6 atoms, 8×8×8 k-mesh, spin-polarised): 95 s on 4 vCPUs (Intel Xeon)."]}}